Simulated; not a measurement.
{"formula": "Rb4Hg2O", "space_group": "C2/m", "property": "band gap", "method": {"name": "HSE06, without phonons or spin–orbit coupling, but for the values that name the coupling", "program": "dft", "known_error": "In our tests HSE06 closed several narrow gaps, of up to 0.3 eV, and an optical one of 0.75 eV. A zero can also be false where the real crystal has a lower symmetry."}, "notes": ["The calculation keeps the crystal's symmetry, so it could miss a gap that needs orbitals or charges to order, or atoms to pair."], "values": {"band_gap_eV": 0.0, "band_gap_with_spin_orbit_eV": 0.0}, "structure": {"cell": {"a": 17.376, "b": 4.268, "c": 7.291, "beta": 90.63}, "sites": [["Rb", "4i", 0.1459, 0, 0.8781], ["Rb", "4i", 0.4591, 0, 0.7677], ["Hg", "4i", 0.2146, 0, 0.3874], ["O", "2a", 0, 0, 0]], "relaxed_in": "r²SCAN", "starting_structure": "a calculated one from the Alexandria database"}, "ground_state": {"method": "r²SCAN", "program": "dft", "energy_above_hull_meV_per_atom": 36, "band_gap_eV": 0.0, "band_gap_with_spin_orbit_eV": 0.0, "magnetic_order": "none"}, "notes_on_the_results": {"notes": ["The valence and conduction bands overlap, by at least 0.49 eV.", "When HSE06 is made self-consistent with spin–orbit coupling, any gap is still under 0.05 eV."]}, "run_times": {"this_property": ["HSE06 single point with band energies (7 atoms, 80 k-points, bands at 5 k-points): 32 s on 16 vCPUs (Intel Xeon).", "HSE06+SOC single point (7 atoms, 80 k-points): 3.7 min on 16 vCPUs (Intel Xeon).", "Together these used 68 vCPU-minutes."]}}